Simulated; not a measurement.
{"formula": "Ba3NiTa2O9", "space_group": "P-3m1", "property": "the electronic and static permittivities, Born charges and optical vibrations at Γ", "method": {"name": "the dielectric response, starting from the crystal as relaxed in r²SCAN+rVV10", "program": "our DFT code", "run_in": "r²SCAN+rVV10, with HSE06's ε∞", "by_quantity": ["birefringence: HSE06, on the structure from r²SCAN+rVV10, of the electrons alone, at long wavelengths; in size", "electronic permittivity: HSE06, on the structure from r²SCAN+rVV10", "refractive index: HSE06, on the structure from r²SCAN+rVV10, of the electrons alone, at long wavelengths"], "in_general": "Perturbation theory gives the electronic permittivity and, except in most magnets, the Born charges. Where it can't take the ground state's functional, another stands in. Harmonic vibrations give the ions' part. Against measurements, r²SCAN's electronic permittivity was typically 5% off (HSE06's 2%), at worst 31% high or 66% low, and the top frequency 3%. Across 120 crystals, r²SCAN's static permittivity was typically 4% off below 20, and 21% above. Our DFT code gives the electrons' response and force constants. A repeat uses VASP. Our own scripts take slopes where runs give only forces or Berry phases, impose symmetry and sum rules, find the modes, and apply Gonze and Lee's formulas."}, "caution": "Some of these results are doubtful; see the notes after them.", "values": {"electronic_permittivity": "4.36 (in HSE06, on the structure from r²SCAN+rVV10)", "static_permittivity": 23.6, "refractive_index": "2.088 (in HSE06, on the structure from r²SCAN+rVV10)", "birefringence": "0.014 (in HSE06, on the structure from r²SCAN+rVV10)", "lowest_optical_vibration_at_Γ_in_cm⁻¹": "102 (in r²SCAN+rVV10)", "highest_vibration_at_Γ_without_the_longitudinal_shift_in_cm⁻¹": "819 (in r²SCAN+rVV10)", "highest_vibration_at_Γ_with_the_longitudinal_shift_in_cm⁻¹": 819}, "structure": {"cell": {"a": 5.736, "c": 7.059}, "sites": [["Ba", "1a", 0, 0, 0], ["Ba", "2d", "1/3", "2/3", 0.339], ["Ni", "1b", 0, 0, 0.5], ["Ta", "2d", "1/3", "2/3", 0.8228], ["O", "3e", 0.5, 0, 0], ["O", "6i", 0.1707, 0.8293, 0.6741]], "relaxed_in": "r²SCAN+rVV10", "starting_structure": "a measured one from the Crystallography Open Database"}, "notes_on_the_results": {"notes": ["Our DFT code calculated the vibrations at Γ and the Born charges in r²SCAN+rVV10, from the forces and the Berry phases with atoms moved, for the relaxed crystal, in its magnetic order and averaged over that order's domains. Perturbation theory here doesn't take that functional with spin, so the electronic permittivity is HSE06's, on the same structure. The field's k-mesh was a little too coarse. So the response is corrected by half of the change that PBEsol+U shows from that mesh to a converged one, since HSE06's electronic permittivity changed by about that share in our tests. Uncorrected, its mean is 4.31. In our tests HSE06's electronic permittivity was 5% below the measured one in MnO, and 7 to 25% below PBEsol+U's in four oxides.", "Electronic permittivity ε∞, with the ions held: 4.38 in the plane of a and b and 4.32 along c, with a mean of 4.36. Well below the gap and above the vibrations, the mean gives a refractive index of 2.088, and the birefringence is 0.014, with the lower index for a field along c.", "Born charges in e, as means over directions: Ba1 +2.78 (principal values +2.44, +2.96 and +2.96), Ba2 +2.80, Ni +2.40, Ta +6.76, O1 −3.00 (principal values −5.20, −1.92 and −1.87), O2 −2.55 (principal values −3.90, −1.89 and −1.87).", "Static permittivity, with the ions free and the cell held: 25.1 in the plane of a and b and 20.8 along c, with a mean of 23.6. Of the 19.3 that the ions add to the mean, 6.28 comes from the vibration at 245 cm⁻¹ (kinetic energy 63% O and 35% Ni), 3.60 from that at 228 cm⁻¹ (42% O, 31% Ni and 25% Ta) and 2.91 from that at 286 cm⁻¹ (71% O and 26% Ta). The lowest vibration that adds 0.1 or more is at 102 cm⁻¹ (90% Ba), and adds 0.13. The polar vibrations' mean frequency, weighted by what each adds and taken over inverse squares, is 211 cm⁻¹.", "Optical vibrations at Γ, without the longitudinal shift, run from 102 to 819 cm⁻¹, and number 42. The lowest one's kinetic energy is 90% Ba, and the highest one's 100% O. With the field that a long polar wave brings, the highest frequency in any direction is 819 cm⁻¹.", "For comparison, the crystal was relaxed again and calculated wholly in PBEsol, with a U of 6.2 eV on Ni, without dispersion forces. Its volume there is 0.2% smaller. That gives a mean electronic permittivity of 4.96 and a static one of 27.7, with the lowest vibration at 95 cm⁻¹."], "on_the_method": {"caveats": ["Our DFT code calculated the vibrations at Γ and the Born charges in r²SCAN+rVV10, from the forces and the Berry phases with atoms moved, for the relaxed crystal, in its magnetic order and averaged over that order's domains. Perturbation theory here doesn't take that functional with spin, so the electronic permittivity is HSE06's, on the same structure. The field's k-mesh was a little too coarse. So the response is corrected by half of the change that PBEsol+U shows from that mesh to a converged one, since HSE06's electronic permittivity changed by about that share in our tests. Uncorrected, its mean is 4.31. In our tests HSE06's electronic permittivity was 5% below the measured one in MnO, and 7 to 25% below PBEsol+U's in four oxides."]}}, "run_times": {"this_calculation": ["Our DFT code, r²SCAN+rVV10 finite-difference Γ-point phonons with their ground state (30 atoms, 24 k-points, spin-polarised): 2.8 h on 16 vCPUs (Intel Xeon).", "Our DFT code, r²SCAN+rVV10 single point with Berry-phase polarisation, 28 runs (30 atoms, 48 k-points, spin-polarised): 87 s to 7.0 min each on 16 vCPUs, summing to 71 min.", "Our DFT code, HSE06 single point (30 atoms, 8 k-points, spin-polarised): 48 s on 16 vCPUs (Intel Xeon).", "Our DFT code, HSE06 DFPT permittivity and Born charges with their ground state (30 atoms, 8 k-points, spin-polarised): 17 min on 32 vCPUs (Intel Xeon).", "Our DFT code, PBEsol+U single point (30 atoms, 24 k-points, spin-polarised): 14 s on 4 vCPUs (AMD EPYC).", "Our DFT code, PBEsol+U single point, 2 runs (30 atoms, 96 k-points, spin-polarised): 24 to 52 s each on 16 vCPUs.", "Our DFT code, PBEsol+U single point with band energies, 6 runs (30 atoms, 96 k-points, spin-polarised): from 16 s (bands at 10 k-points) to 81 s (bands at 27 k-points) on 16 vCPUs, summing to 3.4 min.", "Our DFT code, PBEsol+U DFPT permittivity and Born charges with their ground state (30 atoms, 8 k-points, spin-polarised): 1.8 min on 16 vCPUs (AMD EPYC).", "Our DFT code, PBEsol+U DFPT permittivity and Born charges with their ground state (30 atoms, 24 k-points, 160-point k-mesh for the field's response in a reduced basis, spin-polarised): 5.4 min on 32 vCPUs (Intel Xeon).", "Our DFT code, PBEsol+U relaxation (30 atoms, 24 k-points, spin-polarised, 5 steps): 14 s on 16 vCPUs (AMD EPYC).", "Our DFT code, PBEsol+U DFPT Γ-point phonons, permittivity and Born charges with their ground state (30 atoms, 24 k-points, 160-point k-mesh for the field's response in a reduced basis, spin-polarised): 15 min on 32 vCPUs (AMD EPYC).", "Together these used 85 vCPU-hours."]}}